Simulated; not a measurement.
{"formula": "Y2Ti2O5Se2", "space_group": "I4/mmm", "property": "relaxed structure and formation energy", "method": {"name": "r²SCAN", "program": "dft", "known_error": "On oxides and halides in our tests, it missed measured formation enthalpies by 0.07 eV per atom and volumes by 1% on average. Its competing phases and elements may have used any of our builds. Put on one zero, their energies agreed within 0.13 meV per atom in nine of ten, but about one magnetic run in fifty ended in another state."}, "notes": ["A learned potential took the relaxation's first steps, and DFT finished it. No distortion of lower symmetry was looked for, except any that an order of spins or orbitals brings, so the crystal may be unstable against one.", "The hull is built from a list of measured and predicted phases of these elements, in the same method. Most of those were relaxed by a learned potential and then loosely by DFT, which in a few left the potential's cell as it was.", "In our tests the cohesive energies of 22 transition metals missed by 0.4 eV per atom on average, and a compound carries its elements' errors in proportion.", "A label such as O1 counts that element's sites, in the structure's order.", "Our list of phases has no other structure of this formula, so none was compared."], "caution": "Some of these results are doubtful; see the notes after them.", "values": {"formation_energy_eV_per_atom": -3.107, "energy_above_hull_meV_per_atom": 0, "cohesive_energy_eV_per_atom": 6.46, "band_gap_eV": 0.56, "gap_is_direct": true, "least_direct_gap_eV": 0.56, "density_g_per_cm3": 4.88, "volume_Å3_per_atom": 15.81, "magnetic_order": "none", "dimensions_of_bonding": 3, "is_polar": false, "nearest_neighbours_Å": {"Ti–O": 1.8, "Y–O": 2.42, "Y–Se": 2.9}, "neighbours": {"Y": "4 O at 2.42 Å, 5 Se (4 at 2.90 and 1 at 3.45 Å) and 4 Ti at 3.33 Å", "Ti": "5 O (1 at 1.80 and 4 at 1.95 Å) and 1 Se at 3.05 Å [TiO₅Se octahedron, uneven bonds, angles 76 to 104°]", "O1": "2 Ti at 1.80 Å (180° apart)", "O2": "2 Ti at 1.95 Å (153° apart) and 2 Y at 2.42 Å", "Se": "5 Y (4 at 2.90 and 1 at 3.45 Å) and 1 Ti at 3.05 Å"}, "shortest_distances_of_other_pairs_Å": {"Ti–Ti": 3.6, "Y–Y": 3.8}, "lowest_mixture_of_other_formulas": [{"formula": "Y4TiO4Se4", "space_group": "C2/m", "share_of_atoms": 0.591, "formation_energy_eV_per_atom": -2.944, "structure_is_by_analogy": true}, {"formula": "TiO2", "space_group": "I4_1/amd", "share_of_atoms": 0.409, "formation_energy_eV_per_atom": -3.326, "structure_is_from": "the Materials Project"}], "energy_above_that_mixture_meV_per_atom": -7}, "structure": {"cell": {"a": 3.797, "c": 24.133}, "sites": [["Y", "4e", 0, 0, 0.3439], ["Ti", "4e", 0, 0, 0.0745], ["O", "2a", 0, 0, 0], ["O", "8g", 0, 0.5, 0.0936], ["Se", "4e", 0, 0, 0.201]], "relaxed_in": "r²SCAN", "before_relaxation": {"source": "a calculated one from the Alexandria database", "space_group": "I4/mmm", "cell": {"a": 3.831, "c": 24.022}, "sites": [["Y", "4e", 0, 0, 0.342], ["Ti", "4e", 0, 0, 0.0756], ["O", "2a", 0, 0, 0], ["O", "8g", 0, 0.5, 0.0947], ["Se", "4e", 0, 0, 0.2034]]}}, "notes_on_the_results": {"notes": ["With a gap as narrow as this crystal's, r²SCAN can put the wrong valley lowest, as it does in Ge.", "Through its 4 O and 5 Se, Y shares faces with 4 Y and 4 Ti, edges with 4 Y, and corners with 4 Y and 1 Ti. Through its 5 O and 1 Se, Ti shares faces with 4 Y, and corners with 1 Y and 5 Ti (Ti–O–Ti 153 to 180°).", "The strongest bonds, judged by their lengths, form a three-dimensional network, which would be layers without the Y–Se bonds of 3.45 Å or more.", "The formation energy is relative to hcp Y (ferromagnetic in r²SCAN, unlike the real metal; the moments lower that metal by about 40 meV per Y atom), ω-Ti (lower in r²SCAN than its usual form), O₂ molecules and trigonal Se.", "The TiO₂ in the mixture lies 14 meV per atom below its usual form, which is in space group P4_2/mnm (COD 9001681).", "The relaxed crystal is itself among the listed phases, one from Alexandria.", "No moments survive from a start with parallel spins.", "The band gap is direct, at Γ. The valence bands are as high at the zone-boundary point k = (0, 0, 1), to within 0.01 eV. Here k is in the reciprocal axes of the conventional cell.", "At its size, the gap in r²SCAN is typically 20 to 40% too narrow, by our tests, and can be under half the real one."]}, "run_times": {"relaxation_and_ground_state": ["The learned potential PET-MAD, first guess at the structure, which DFT may not use (11 atoms): 11 s on 4 vCPUs (AMD EPYC).", "r²SCAN single point, 2 runs (11 atoms): 11 s (49 k-points, spin-polarised) and 14 s (200 k-points) on 4 vCPUs (AMD EPYC).", "r²SCAN relaxation (11 atoms, 128 k-points, 7 steps): 16 s on 4 vCPUs (AMD EPYC).", "r²SCAN single point with band energies, 6 runs (11 atoms, 128 k-points): from 10 s (bands at 14 k-points) to 20 s (bands at 91 k-points) on 4 vCPUs (AMD EPYC), summing to 73 s.", "Together these used 8.3 vCPU-minutes."]}}